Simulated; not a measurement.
{"property": "formation energy and charge levels of a defect in a 2D semiconductor or insulator", "host": "monolayer PtSe₂ (1T)", "formula": "PtSe2", "defect": "an adatom of Te", "symbol": "Te_ad", "series": ["Adatoms on monolayer PtSe₂, with what is put in changing", "Monolayers with Te as an adatom, with the host changing"], "method": "Plane-wave PAW DFT in our DFT code, on a free-standing monolayer that repeats only in its plane, with no symmetry and no vibrations. r²SCAN+rVV10 made 101 rough relaxations in a cell of 36 sites at one k-point, from different sites, remade bonds, random moves and net spins, and from the lowest neutral shapes among 120 relaxations in a learned potential. The search had no starts from the learned potential PET-MAD. In 3,051 other cases its starts gave a neutral form over 0.1 eV (4% of a typical gap) below the other first starts' in 1.0%, and such a form of another defect in 2.4%. That test covered only neutral states. r²SCAN+rVV10 relaxed the lowest few at each charge in the main cell of 75 sites at Γ, and HSE06, which has no dispersion here, relaxed the lowest few of those, and each charge's shape at the next. r²SCAN+rVV10 also tried HSE06's lowest. rev-vdW-DF2 relaxed only r²SCAN+rVV10's lowest, or failing that HSE06's. Each of these three functionals has its own lattice, which is held. Forces were brought under 0.025 eV/Å. The charges from −2 to +2 were tried. The screened hybrid is a single point on HSE06's structure. It is r²SCAN with a share of exact exchange that follows the sheet's calculated screening, from 6% at short range to 100% at long range. Spin–orbit coupling is only in the values that name it, which are single points with any moment along the normal. Each listed charge's lowest state in the main cell was tested by our DFT code's search for lower electronic states. A charged cell is corrected to a lone defect by our own form of the dielectric-slab correction (after Komsa and others, Phys. Rev. X 4, 031044), with r²SCAN+rVV10's static polarisabilities and the far atoms' potentials. The large cell has 192 sites.", "lab_check_and_known_error": "This kind missed its lab check for levels, sites and ionisation energies, and passed it for the type of doping. The levels were measured by tunnelling in Mo and W dichalcogenides on substrates, while these sheets are free, and are themselves uncertain by 0.1 to 0.35 eV. With spin–orbit shifts added, HSE06's one-electron levels missed 21 measured depths by 0.30 eV on average (14% of the gap, against a mark of 10%), mostly by being shallower, and ordered 87% of clearly different pairs rightly. Its charge transition levels missed 12 by 0.29 eV (15%), the screened hybrid's by 0.27 (14%), and both ordered only 55% rightly. HSE06 had the measured type of doping in 24 of 26 cases, and the site, shape or spin in 10 of 14, some of them measured on thicker crystals, and two hosts' ionisation energies missed by 3% on average. Before doubtful measurements were set aside those were 25 of 29, 10 of 15 and, for three hosts, 6%. No formation energy was checked against a measurement. In r²SCAN+rVV10, and mostly in Mo and W dichalcogenides, a cell about twice as large moved formation energies and levels by 0.02 eV on average (under 1% of the mean energy or gap), though a shallow carrier's can move by 0.2. In that functional VASP repeated 49 formation energies to 0.02 eV on average (0.7% of their mean size), and 99 levels to under 0.01 eV (0.3% of the gap). In 59 cases from across this kind, a search with three times the starts found an HSE06 state that was over 0.1 eV lower (4% of a typical gap) at 10 of 195 charges, by up to 0.85 eV, though at none in a Mo or W dichalcogenide.", "definitions": "A defect counts as named while its guests stay near their sites and no other atom leaves its own by most of a bond. Other defects of the same atoms, such as swaps, weren't searched in full. Charge transition levels are thermodynamic, between the lowest shapes and spins found at each charge, and include the weakly screened energy of charging a sheet in vacuum. Of the band gaps, only the screened hybrid's and G₀W₀'s have that energy too, so a level just beyond another method's edge (a negative depth) can be inside a free sheet's gap. The screened hybrid's depths can be a few tenths of an eV too large, as its gap is mostly wider than G₀W₀'s and lacks spin–orbit coupling. A substrate or a dielectric would narrow the gap, and make donors and acceptors shallower. A carrier spreads over the cell if its mean weight on the outer half of the atoms is over 60% of that on all. A charge that is only such a carrier isn't counted, and a method that doesn't hold a charge has no value for its levels. A defect that is positive at mid-gap acts as a donor, and one that is negative as an acceptor, while a neutral one may still be a deep trap. There two charges are given where a level lies within 0.1 eV, and a neutral defect's spread carrier counts as given up. The screening length is 2π times the in-plane polarisability. One-electron levels are Kohn–Sham eigenvalues above that method's valence band, aligned by the far atoms with no charge correction. They're among the ten bands on either side of the last filled one, less those that spread over the cell. Without spin or spin–orbit coupling each holds two electrons. HSE06's solid reservoirs have r²SCAN+rVV10's cells, which are scaled to its own minimum unless they hold layers, chains or molecules. In a limit that is rich in one of the host's elements, the monolayer sets the other's, and no further compound is considered. A method in which the monolayer is unstable against its elements has no such limits. Heights count from the bent sheet, and nearest atoms are in Å from the defect's middle, with z along the normal. Moments are Hirshfeld's. A small v is a vacancy.", "notes": ["HSE06 suits metals poorly, so its formation energies that rest on metallic Pt are less sure, though the levels don't rest on that. In HSE06, r²SCAN+rVV10 and rev-vdW-DF2 that metal has a cohesion of about 4.9, 6.1 and 5.9 eV an atom.", "Te_ad(+1) is counted, in r²SCAN+rVV10 and the runs that start from it, with another shape. There: One Se lies 0.49 Å outwards and 0.98 Å sideways from a site of Se, with 1 Te at 2.50 Å and 2 Pt at 2.51 Å. From it, that site's other neighbours are 1 Pt at 3.73 Å. One Te lies 1.27 Å beyond the sheet's outer plane of atoms, bridging two atoms, with 2 Se at 2.50 and 3.03 Å and 1 Pt at 2.60 Å. The sheet bends by 0.3 Å across the cell.", "In HSE06 the level to the charge +2 lies well inside the valence band, and isn't listed.", "In HSE06 the level to the charge -2 lies well inside the conduction band, and isn't listed."], "host_values": {"lattice_constants_Å": {"HSE06": [3.692], "r²SCAN+rVV10": [3.684], "rev-vdW-DF2": [3.719]}, "bonds_in_HSE06_Å": {"Pt–Se": [2.5]}, "band_gap_eV": {"HSE06": 1.98, "screened hybrid": 2.47, "r²SCAN+rVV10": 1.57, "rev-vdW-DF2": 1.3, "r²SCAN+rVV10 with spin–orbit coupling": 1.4, "G₀W₀ from r²SCAN, on HSE06's structure": 2.35}, "valence_band_from_the_vacuum_eV": {"HSE06": -6.13, "screened hybrid": -6.44, "r²SCAN+rVV10": -5.95, "rev-vdW-DF2": -5.86, "r²SCAN+rVV10 with spin–orbit coupling": -5.75}, "static_screening_length_in_r²SCAN+rVV10_Å": 45.9, "formation_energy_eV_per_formula_unit": {"HSE06": -1.55, "r²SCAN+rVV10": -1.06, "rev-vdW-DF2": -0.88}}, "formation_energy_when_neutral_eV": {"caution": "Some of these results are doubtful; see the notes after them.", "from solid Te (P3_121)": {"HSE06": 0.98, "r²SCAN+rVV10": 1.03, "rev-vdW-DF2": 0.9, "r²SCAN+rVV10 in the large cell": 1.08}, "notes_on_the_results": {"caution": ["The defect overlaps its images, so this value depends on the cell's size. In r²SCAN+rVV10 it moves by +0.13 eV from Γ to the zone's boundary. In HSE06 the neutral adatom has moved one of the sheet's atoms 1.9 Å off its site, so this isn't a plain adatom's value."]}}, "energy_released_as_the_free_neutral_atom_joins_the_sheet_eV": {"HSE06": 1.2, "r²SCAN+rVV10": 1.48, "rev-vdW-DF2": 1.74, "r²SCAN+rVV10 in the large cell": 1.42}, "charge_with_the_Fermi_level_at_mid_gap": {"HSE06": "0", "screened hybrid": "0", "r²SCAN+rVV10": "0", "rev-vdW-DF2": "0"}, "charges_stable_within_the_gap": {"HSE06": [0], "screened hybrid": [1, 0, -1]}, "charge_transition_levels": [{"transition": "(+1/0)", "caution": "Some of these results are doubtful; see the notes after them.", "from_the_vacuum_eV": {"HSE06": -6.25, "screened hybrid": -6.24, "r²SCAN+rVV10": -6.19, "rev-vdW-DF2": -6.13, "r²SCAN+rVV10 with spin–orbit coupling": -6.13, "r²SCAN+rVV10 in the large cell": -6.21}, "above_the_valence_band_eV": {"HSE06": -0.11, "screened hybrid": 0.21, "r²SCAN+rVV10": -0.24, "rev-vdW-DF2": -0.26, "r²SCAN+rVV10 with spin–orbit coupling": -0.38, "r²SCAN+rVV10 in the large cell": -0.26}, "below_the_conduction_band_eV": {"HSE06": 2.09, "screened hybrid": 2.27, "r²SCAN+rVV10": 1.81, "rev-vdW-DF2": 1.57, "r²SCAN+rVV10 with spin–orbit coupling": 1.78, "r²SCAN+rVV10 in the large cell": 1.83}, "notes_on_the_results": {"caution": ["In HSE06 the neutral adatom has moved one of the sheet's atoms 1.9 Å off its site, so this level may join two forms. At the charge +1, r²SCAN+rVV10 has another shape or spin than HSE06, and rev-vdW-DF2 starts from that."]}}, {"transition": "(0/-1)", "caution": "Some of these results are doubtful; see the notes after them.", "from_the_vacuum_eV": {"HSE06": -4.05, "screened hybrid": -4.14, "r²SCAN+rVV10": -4.16, "rev-vdW-DF2": -4.21, "r²SCAN+rVV10 with spin–orbit coupling": -4.17, "r²SCAN+rVV10 in the large cell": -4.2}, "above_the_valence_band_eV": {"HSE06": 2.08, "screened hybrid": 2.3, "r²SCAN+rVV10": 1.79, "rev-vdW-DF2": 1.65, "r²SCAN+rVV10 with spin–orbit coupling": 1.58, "r²SCAN+rVV10 in the large cell": 1.75}, "below_the_conduction_band_eV": {"HSE06": -0.1, "screened hybrid": 0.18, "r²SCAN+rVV10": -0.22, "rev-vdW-DF2": -0.34, "r²SCAN+rVV10 with spin–orbit coupling": -0.18, "r²SCAN+rVV10 in the large cell": -0.17}, "notes_on_the_results": {"caution": ["In HSE06 the neutral adatom has moved one of the sheet's atoms 1.9 Å off its site, so this level may join two forms."]}}], "agreement_of_the_methods": "HSE06, r²SCAN+rVV10 and rev-vdW-DF2 agree on the sign of the formation energy from the elements, and span 0.13 eV, or 13% of the largest. HSE06, screened hybrid, r²SCAN+rVV10 and rev-vdW-DF2 agree on its charge at mid-gap. From the vacuum, the 4 functionals' (+1/0) levels span 0.12 eV, or 6% of HSE06's gap. From the vacuum, the 4 functionals' (0/-1) levels span 0.16 eV, or 8% of HSE06's gap.", "states": [{"charge": 1, "method": "HSE06", "net_spin_μB": 1, "structure": "One Te lies 2.45 Å beyond the sheet's outer plane of atoms, in line with a site of Se along the normal, with 1 Se at 2.50 Å.", "largest_moments_μB": ["Te 0.84"], "Bader_charges_e": ["Te +0.30"], "one_electron_levels_in_the_gap_eV": {"HSE06": ["1.54: up, empty, 50% on Se, 33% on Pt, 17% on Te", "0.59: down, empty, 70% on Te, 21% on Se, 9% on Pt", "1.62: down, empty, 52% on Se, 34% on Pt, 14% on Te"], "r²SCAN+rVV10 with spin–orbit coupling": ["0.08: empty", "1.32 (×2): empty", "1.37: empty"]}, "charge_correction_eV": 0.85, "nearest_atoms": ["Te 0.00 0.00 3.79", "Se 0.00 0.17 1.29", "Pt 0.00 -2.03 0.06", "Se -1.86 -3.08 1.35", "Se 1.86 -3.08 1.35", "Pt 1.89 1.22 0.06", "Pt -1.89 1.22 0.06"], "next_states_found": [{"higher_by_eV": {"HSE06": 0.04}, "net_spin_μB": 1, "structure": "One Se lies 0.51 Å outwards and 0.99 Å sideways from a site of Se, with 1 Te at 2.50 Å and 2 Pt at 2.51 Å. From it, that site's other neighbours are 1 Pt at 3.73 Å. One Te lies 1.24 Å beyond the sheet's outer plane of atoms, bridging two atoms, with 2 Se at 2.50 and 3.04 Å and 1 Pt at 2.58 Å. The sheet bends by 0.3 Å across the cell."}, {"higher_by_eV": {"HSE06": 0.05}, "net_spin_μB": 1, "structure": "One Se lies 1.23 Å beyond the sheet's outer plane of atoms, bridging two atoms, with 1 Te at 2.44 Å and 1 Pt at 2.47 Å. One Te lies 0.71 Å outwards and 0.98 Å sideways from a site of Se, with 1 Se at 2.44 Å and 2 Pt at 2.65 Å. From it, that site's other neighbours are 1 Pt at 3.74 Å. The sheet bends by 0.3 Å across the cell."}]}, {"charge": 0, "method": "HSE06", "net_spin_μB": 0, "structure": "One Se lies 1.24 Å beyond the sheet's outer plane of atoms, bridging two atoms, with 1 Te at 2.44 Å and 1 Pt at 2.47 Å. One Te lies 0.63 Å outwards and 0.95 Å sideways from a site of Se, with 1 Se at 2.44 Å and 2 Pt at 2.62 Å. From it, that site's other neighbours are 1 Pt at 3.70 Å. The sheet bends by 0.3 Å across the cell.", "Bader_charges_e": ["Se -0.28", "Te +0.53"], "one_electron_levels_in_the_gap_eV": {"HSE06": [], "r²SCAN+rVV10 with spin–orbit coupling": []}, "nearest_atoms": ["Se 0.00 -1.26 2.82", "Te 0.00 1.10 2.19", "Pt 1.87 1.33 0.37", "Pt -1.87 1.33 0.37", "Pt 0.00 -2.20 0.53", "Se -1.70 -0.89 -0.75", "Se 1.70 -0.89 -0.75", "Se -1.97 -3.30 1.56", "Se 1.97 -3.30 1.56", "Se 0.00 2.28 -1.00", "Se 1.92 3.58 1.46", "Se -1.92 3.58 1.46", "Se -3.75 0.18 1.57", "Se 3.75 0.18 1.57"], "next_states_found": [{"higher_by_eV": {"HSE06": 0.1}, "net_spin_μB": 0, "structure": "One Se lies 0.46 Å outwards and 1.00 Å sideways from a site of Se, with 1 Te at 2.47 Å and 2 Pt at 2.49 Å. From it, that site's other neighbours are 1 Pt at 3.67 Å. One Te lies 1.33 Å outwards and 1.29 Å sideways from a site of Se, with 1 Se at 2.47 Å and 1 Pt at 2.62 Å. The sheet bends by 0.3 Å across the cell."}, {"higher_by_eV": {"HSE06": 0.2}, "net_spin_μB": 0, "structure": "One Te lies 2.39 Å beyond the sheet's outer plane of atoms, in line with a site of Se along the normal, with 1 Se at 2.44 Å."}]}, {"charge": -1, "method": "HSE06", "net_spin_μB": 1, "structure": "One Te lies 2.24 Å beyond the sheet's outer plane of atoms, leaning from its nearest atom, with 1 Se at 2.52 Å.", "largest_moments_μB": ["Pt 0.33", "Se 0.30", "Te 0.19"], "Bader_charges_e": ["Te -0.16"], "one_electron_levels_in_the_gap_eV": {"HSE06": ["0.44: up, filled, 45% on Se, 34% on Te, 22% on Pt", "0.48: up, filled, 63% on Te, 26% on Se, 11% on Pt", "0.83: up, filled, 47% on Se, 27% on Te, 26% on Pt", "0.54: down, filled, 64% on Te, 25% on Se, 11% on Pt", "0.67: down, filled, 48% on Te, 35% on Se, 17% on Pt", "1.83: down, empty, 48% on Se, 36% on Pt, 16% on Te"], "r²SCAN+rVV10 with spin–orbit coupling": ["0.15: filled", "0.23: filled", "0.43: filled", "0.53: filled", "0.72: filled", "1.23: empty"]}, "charge_correction_eV": 0.83, "nearest_atoms": ["Te 0.00 0.00 3.63", "Se 1.23 0.71 1.55", "Se -2.35 0.81 1.39", "Se -0.47 -2.44 1.39", "Pt -0.48 1.86 0.11", "Pt 1.37 -1.35 0.11"]}], "lowest_neutral_shapes_of_the_search": [{"method": "r²SCAN+rVV10, roughly, in the small cell", "above_the_lowest_eV": 0.0, "net_spin_μB": 0, "structure": "One Te lies 2.39 Å beyond the sheet's outer plane of atoms, in line with a site of Se along the normal, with 1 Se at 2.44 Å."}, {"method": "r²SCAN+rVV10, roughly, in the small cell", "above_the_lowest_eV": 0.06, "net_spin_μB": 0, "structure": "One Se lies 1.27 Å beyond the sheet's outer plane of atoms, bridging two atoms, with 1 Te at 2.44 Å and 1 Pt at 2.49 Å. One Te lies 0.61 Å outwards and 0.94 Å sideways from a site of Se, with 1 Se at 2.44 Å and 2 Pt at 2.63 Å. From it, that site's other neighbours are 1 Pt at 3.68 Å. The sheet bends by 0.2 Å across the cell."}, {"method": "r²SCAN+rVV10, roughly, in the small cell", "above_the_lowest_eV": 0.12, "net_spin_μB": 0, "structure": "One Se lies 0.41 Å outwards and 0.99 Å sideways from a site of Se, with 1 Te at 2.47 Å and 2 Pt at 2.49 Å. From it, that site's other neighbours are 1 Pt at 3.63 Å. One Te lies 1.32 Å outwards and 1.30 Å sideways from a site of Se, with 1 Se at 2.47 Å and 1 Pt at 2.62 Å. The sheet bends by 0.2 Å across the cell."}, {"method": "r²SCAN+rVV10, roughly, in the small cell", "above_the_lowest_eV": 0.48, "net_spin_μB": 2, "structure": "One Te lies 2.20 Å beyond the sheet's outer plane of atoms, bridging two atoms, with 2 Se at 2.82 and 2.85 Å."}], "run_times": ["r²SCAN+rVV10 single point in our DFT code (36 atoms): 16 s on 4 vCPUs (AMD EPYC).", "r²SCAN+rVV10 rough relaxations of the search, up to eight in turn, in our DFT code, 19 runs (37 atoms): 75 to 2,223 s each on 4 vCPUs (AMD EPYC 9755).", "relaxations with a learned potential, and not DFT (37 atoms): 7 s on one shared H100.", "r²SCAN+rVV10 single point in our DFT code, 7 runs (75 to 76 atoms): 33 to 194 s each on 16 vCPUs (AMD EPYC, AMD EPYC 9755).", "r²SCAN+rVV10 relaxation in our DFT code, 16 runs (76 atoms): 118 to 508 s each on 16 vCPUs (AMD EPYC 9755, Intel Xeon 6975P-C).", "HSE06 single point in our DFT code (75 atoms): 15 s on one H200.", "HSE06 relaxation in our DFT code, 22 runs (76 atoms): 11 to 42 s each on one H100.", "HSE06 search for a lower electronic state in our DFT code, 6 runs (76 atoms): 25 to 49 s each on one H100.", "r²SCAN+rVV10 search for a lower electronic state in our DFT code, 8 runs (76 atoms): 240 to 928 s each on 16 vCPUs (AMD EPYC 9755, Intel Xeon 6975P-C).", "screened hybrid single point in our DFT code (75 atoms): 23 s on one H200.", "screened hybrid single point with a search for a lower electronic state in our DFT code, 5 runs (76 atoms): 44 to 147 s each on one H100.", "rev-vdW-DF2 single point in our DFT code (75 atoms): 21 s on 16 vCPUs (AMD EPYC).", "rev-vdW-DF2 relaxation with a search for a lower electronic state in our DFT code, 5 runs (76 atoms): 95 to 288 s each on 16 vCPUs (AMD EPYC 9755).", "r²SCAN+rVV10 spin–orbit single point in our DFT code (75 atoms): 12 s on one H100.", "r²SCAN+rVV10 spin–orbit single point with a search for a lower electronic state in our DFT code, 5 runs (76 atoms): 22 to 42 s each on one H100.", "r²SCAN+rVV10 single point in our DFT code (192 atoms): 16 s on one H200.", "r²SCAN+rVV10 relaxation in our DFT code, 5 runs (193 atoms): 22 to 49 s each on one H100."]}